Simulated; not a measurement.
{"formula": "Ge5Si11", "space_group": "P1", "property": "point defect", "of": {"defect": "Al on Ge's site", "site": ["Ge", "1a", 0.4946, 0.4347, 0.6924]}, "method": {"name": "HSE06 supercell at one k-point, with the atoms held where r²SCAN left them after a search in PBEsol, and corrected for its size", "program": "VASP 6.6.1, with our DFT code for the band gap and the permittivities, and pydefect 0.10.1 for the correction", "known_error": "Only two deep acceptors' levels were checked, which were 0.06 and 0.13 eV deeper than measured."}, "notes": ["Only the nearest neighbours are listed, so longer bonds may be left out.", "A shallow level's depth isn't the hybrid's own, since the model takes its mass and permittivity from the study in r²SCAN."], "caution": "Some of these results are doubtful; see the notes after them.", "values": {"host_band_gap_eV": 1.08, "stable_charges": [0, -1], "transition_levels": [{"charges": "0/-1", "above_valence_band_eV": 0.03, "below_conduction_band_eV": 1.05, "kind": "shallow acceptor"}]}, "structure": {"cell": {"a": 6.746, "b": 10.303, "c": 10.304, "alpha": 81.78, "beta": 83.73, "gamma": 70.9}, "sites": [["Ge", "1a", 0, 0, 0], ["Ge", "1a", 0.0012, 0.2508, 0.2502], ["Ge", "1a", 0.0026, 0.8747, 0.3741], ["Ge", "1a", 0.3693, 0.6746, 0.7389], ["Ge", "1a", 0.3714, 0.4253, 0.4812], ["Ge", "1a", 0.3719, 0.0438, 0.6136], ["Ge", "1a", 0.4946, 0.4347, 0.6924], ["Ge", "1a", 0.5025, 0.1852, 0.4356], ["Ge", "1a", 0.8723, 0.7317, 0.5513], ["Ge", "1a", 0.8784, 0.3564, 0.674], ["Si", "1a", 0.0007, 0.6251, 0.1264], ["Si", "1a", 0.0001, 0.375, 0.8794], ["Si", "1a", 0.3711, 0.2931, 0.8656], ["Si", "1a", 0.3738, 0.547, 0.1103], ["Si", "1a", 0.3793, 0.17, 0.2312], ["Si", "1a", 0.3799, 0.7965, 0.3584], ["Si", "1a", 0.379, 0.9192, 0.9876], ["Si", "1a", 0.4967, 0.8105, 0.562], ["Si", "1a", 0.4994, 0.3132, 0.0637], ["Si", "1a", 0.4984, 0.0608, 0.8182], ["Si", "1a", 0.5018, 0.9369, 0.188], ["Si", "1a", 0.502, 0.5654, 0.3093], ["Si", "1a", 0.5016, 0.6868, 0.9424], ["Si", "1a", 0.8707, 0.2367, 0.0467], ["Si", "1a", 0.8692, 0.9836, 0.7971], ["Si", "1a", 0.8729, 0.8577, 0.1716], ["Si", "1a", 0.8732, 0.4874, 0.2966], ["Si", "1a", 0.874, 0.608, 0.9261], ["Si", "1a", 0.878, 0.1089, 0.4239], ["Si", "1a", 0.9922, 0.7503, 0.7564], ["Si", "1a", 0.9958, 0.4991, 0.4983], ["Si", "1a", 0.9956, 0.1209, 0.6269]], "relaxed_in": "r²SCAN", "starting_structure": "a calculated one from the Open Quantum Materials Database"}, "ground_state": {"method": "r²SCAN", "program": "our DFT code", "energy_above_hull_meV_per_atom": 7, "magnetic_order": "none"}, "notes_on_the_results": {"notes": ["Charges from +1 to −1 were calculated, in a supercell of 64 atoms whose images lie 10.3 Å apart. There, at one mean-value k-point, away from Γ, VASP relaxed eight defect structures with PBEsol, and then, with r²SCAN, the best at each charge that the defect held. A relaxation stops, often at its first step in the second functional, once it is predicted to gain under 4 meV more in the first or 8 meV in the second, and that gain is counted. One that runs out of steps may have up to 50 meV left. The size correction (after Kumagai and Oba) uses a static permittivity of 12.6 to 12.7 by axis. Of three sites it is on the one that is lowest at a charge of −1, by 0.12 and 0.15 eV in PBEsol. Its other charges were started only there, and on another site its levels may differ. Of the ten sites that Ge has, only three were calculated.", "VASP then ran HSE06 on two of the defect's structures and on the perfect cell, with the atoms held. Those are the states that were stable in r²SCAN or might become so, and the hybrid hasn't tested any other charge. The valence-band top is the perfect cell's highest level, moved by r²SCAN's step from its k-point to the true top, and the gap of 1.1 eV is HSE06's by our DFT code.", "As the Fermi level rises through the gap, the defect's charge goes from 0 to −1. (0/−1) is shallow: no deeper state of its hole was found, and a hydrogen-like model with a calculated band mass of 0.36 free-electron masses binds it by roughly 0.03 eV. No positive state was found to be stable in the gap.", "Counting from the valence-band top, the study from r²SCAN's energies, in the same gap, has (0/−1) shallow, about 0.03 eV from the valence-band top by a hydrogen-like model.", "At a charge of −1, it has 1 Si at 2.42 Å and 3 Ge at 2.44 Å, where Ge had 1 Si at 2.39 Å and 3 Ge at 2.44 Å.", "In HSE06 some of the charge is in a band at a charge of 0, so that state is left out.", "These further numbers aren't settled. A state at a charge of 0 isn't counted, since some of the charge is in a band. If it is counted, then by HSE06's own states, at 0 and −1, (0/−1) lies 0.13 eV above the valence-band top. The energy of so spread a hole depends on the cell. At its one k-point, the perfect crystal's highest filled level lies 0.20 eV below the valence-band top, and the hole gains up to 0.10 eV by exchange with itself.", "The remaining notes are on the crystal's structure and ground state.", "At its size, the gap in r²SCAN is typically 20 to 40% too narrow, by our tests, and can be under half the real one."]}, "run_times": {"this_property": ["Our DFT code, r²SCAN single point (32 atoms, 18 k-points): 14 s on 16 vCPUs (AMD EPYC).", "Our DFT code, HSE06 single point with band energies (32 atoms, 16 k-points, bands at 7 k-points): 7.6 min on 32 vCPUs (AMD EPYC).", "Our DFT code, r²SCAN single point with band energies (32 atoms, 32 k-points, bands at 4 k-points): 20 s on 16 vCPUs (AMD EPYC).", "Our DFT code, r²SCAN DFPT Γ-point phonons, permittivity and Born charges with their ground state (32 atoms, 40 k-points, 105-point k-mesh for the density and further k-points of its own for the field's response): 24 min on 16 vCPUs (AMD EPYC).", "pydefect, finite-size charge corrections, 8 runs: 3 s each on 4 vCPUs (AMD EPYC), summing to 24 s.", "Its runs, timed or not, include those on the perfect crystal, and the semilocal search for the defect's structures."]}}